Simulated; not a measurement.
{"formula": "KH2ICl8", "space_group": "P-1", "property": "relaxed structure and formation energy", "method": {"name": "r²SCAN+rVV10", "program": "dft", "known_error": "On layered crystals in our tests, it missed measured formation enthalpies by 0.08 eV per atom and volumes by 1.9% on average. Its competing phases and elements may have used any of our builds. Put on one zero, their energies agreed within 0.13 meV per atom in nine of ten, but about one magnetic run in fifty ended in another state."}, "notes": ["The values with spin–orbit coupling rest on a further run, with no atom moved. All the others leave it out.", "The hull is built from a list of measured and predicted phases of these elements, in the same method. Most of those were relaxed by a learned potential and then loosely by DFT, which in a few left the potential's cell as it was.", "A label such as Cl1 counts that element's sites, in the structure's order.", "The formation energy is relative to bcc K, H₂ molecules, solid I₂ and Cl₂ molecules.", "Our list of phases has no other structure of this formula, so none was compared.", "The gap of a halide in r²SCAN+rVV10 is typically 25 to 35% too narrow, by our tests.", "With spin–orbit coupling a gap in r²SCAN+rVV10 is usually too narrow, so it needn't be nearer the real one than the gap without."], "structure": {"cell": {"a": 6.324, "b": 6.493, "c": 8.227, "alpha": 71.57, "beta": 78.07, "gamma": 81.13}, "sites": [["K", "1a", 0, 0, 0], ["H", "2i", 0.4581, 0.2686, 0.2068], ["I", "1g", 0, 0.5, 0.5], ["Cl", "2i", 0.0527, 0.5185, 0.7889], ["Cl", "2i", 0.1711, 0.8465, 0.3526], ["Cl", "2i", 0.361, 0.2833, 0.4768], ["Cl", "2i", 0.5095, 0.2169, 0.0618]], "relaxed_in": "r²SCAN+rVV10", "before_relaxation": {"source": "a calculated one from the Alexandria database", "space_group": "P-1", "cell": {"a": 6.874, "b": 7.408, "c": 8.725, "alpha": 66.18, "beta": 73.83, "gamma": 72.6}, "sites": [["K", "1a", 0, 0, 0], ["H", "2i", 0.4432, 0.2379, 0.2172], ["I", "1g", 0, 0.5, 0.5], ["Cl", "2i", 0.0429, 0.471, 0.7859], ["Cl", "2i", 0.1421, 0.814, 0.3646], ["Cl", "2i", 0.3592, 0.2887, 0.4639], ["Cl", "2i", 0.4981, 0.2008, 0.0746]]}}, "values": {"formation_energy_eV_per_atom": -0.746, "energy_above_hull_meV_per_atom": 26, "cohesive_energy_eV_per_atom": 2.21, "band_gap_eV": 2.27, "gap_is_direct": false, "least_direct_gap_eV": 2.31, "density_g_per_cm3": 2.4, "volume_Å3_per_atom": 26.01, "magnetic_order": "none", "formation_energy_with_spin_orbit_eV_per_atom": -0.742, "band_gap_with_spin_orbit_eV": 2.04, "least_direct_gap_with_spin_orbit_eV": 2.08, "dimensions_of_bonding": 2, "is_polar": false, "nearest_neighbours_Å": {"H–Cl": 1.3, "I–Cl": 2.49, "K–Cl": 3.12}, "neighbours": {"K": "10 Cl (6 at 3.12 to 3.30 and 4 at 3.89 to 3.97 Å) [2 more Cl at 4.40 Å]", "H": "1 Cl at 1.30 Å, facing 1 Cl at 2.21 Å (Cl–H···Cl 168°)", "I": "6 Cl (2 at 2.49, 2 at 2.50 and 2 at 2.51 Å) [ICl₆ octahedron]", "Cl1 and Cl2": "1 I at 2.49 to 2.51 Å and 1 K at 3.12 to 3.30 Å", "Cl3": "1 H at 2.21 Å (bonded to another atom) and 1 I at 2.50 Å", "Cl4": "1 H at 1.30 Å and 2 K at 3.21 and 3.89 Å (K–Cl–K 125°)"}, "shortest_distances_of_other_pairs_Å": {"K–I": 4.36}, "lowest_mixture_of_other_formulas": [{"formula": "KICl4", "space_group": "I4/mcm", "share_of_atoms": 0.5, "formation_energy_eV_per_atom": -1.054, "structure_is_from": "Alexandria"}, {"formula": "HCl", "space_group": "Cmc2_1", "share_of_atoms": 0.333, "formation_energy_eV_per_atom": -0.632, "structure_is_from": "the Materials Project"}, {"formula": "Cl2", "space_group": "Cmce", "share_of_atoms": 0.167, "formation_energy_eV_per_atom": -0.207, "structure_is_from": "the Materials Project"}], "energy_above_that_mixture_meV_per_atom": 26}, "notes_on_the_results": {"notes": ["DFT reaches this structure both by itself and after a learned potential has taken the relaxation's first steps. No distortion of lower symmetry was looked for, except any that an order of spins or orbitals brings, so the crystal may be unstable against one.", "The strongest bonds, judged by their lengths, form layers, and the shortest contact between those is H–Cl at 2.21 Å. Between atoms other than H it is Cl–Cl at 3.34 Å.", "No moments survive from a start with parallel spins.", "The band gap is indirect, from a point near k = (0.42, −0.11, 0.51) to the zone-boundary point k = (0, 0.5, 0.5). The least direct gap lies at a point near k = (0.43, −0.1, 0.5). Here k is in the reciprocal axes of the conventional cell."]}, "run_times": {"relaxation_and_ground_state": ["The learned potential PET-MAD, first guess at the structure, which DFT may not use (12 atoms): 9 s on 4 vCPUs (AMD EPYC).", "r²SCAN+rVV10 single point, 2 runs (12 atoms, 36 k-points, spin-polarised): 6 to 12 s each on 16 vCPUs (Intel Xeon).", "r²SCAN+rVV10 single point (12 atoms, 24 k-points): 6 s on 4 vCPUs (Intel Xeon).", "r²SCAN+rVV10 relaxation, 5 runs (12 atoms): from 3 s (36 k-points, 2 steps) to 19 s (144 k-points, 5 steps) on 16 vCPUs, summing to 47 s.", "r²SCAN+rVV10 single point with band energies, 3 runs (12 atoms, 36 k-points): from 3 s (bands at 15 k-points) to 5 s (bands at 52 k-points) on 16 vCPUs (AMD EPYC), summing to 12 s.", "r²SCAN+rVV10+SOC single point with band energies, 2 runs (12 atoms, 24 k-points): 7 s (bands at 14 k-points) and 18 s (with a search for the band edges over many further k-points) on 16 vCPUs.", "Together these used 28 vCPU-minutes."]}}